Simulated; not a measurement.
{"formula": "ZnGa4", "space_group": "P4/mmm", "property": "relaxed structure and formation energy", "method": {"name": "r²SCAN", "program": "dft", "known_error": "On alloys and other crystals with few anions or none in our tests, it missed measured formation enthalpies by 0.05 eV per atom and volumes by 1.5% on average. Its competing phases and elements may have used any of our builds. Put on one zero, their energies agreed within 0.13 meV per atom in nine of ten, but about one magnetic run in fifty ended in another state."}, "notes": ["A learned potential took the relaxation's first steps, and DFT finished it. No distortion of lower symmetry was looked for, except any that an order of spins or orbitals brings, so the crystal may be unstable against one.", "The hull is built from a list of measured and predicted phases of these elements, in the same method. Most of those were relaxed by a learned potential and then loosely by DFT, which in a few left the potential's cell as it was.", "The states at the Fermi level are averaged over about 0.1 eV.", "The formation energy is relative to hcp Zn and α-Ga."], "caution": "Some of these results are doubtful; see the notes after them.", "values": {"formation_energy_eV_per_atom": 0.098, "energy_above_hull_meV_per_atom": 98, "cohesive_energy_eV_per_atom": 2.47, "band_gap_eV": 0.0, "states_at_fermi_level_per_eV_per_atom": 0.39, "unenhanced_sommerfeld_coefficient_mJ_per_K2_per_mol_of_atoms": 0.91, "density_g_per_cm3": 6.18, "volume_Å3_per_atom": 18.51, "magnetic_order": "none", "dimensions_of_bonding": 3, "is_polar": false, "nearest_neighbours_Å": {"Ga–Ga": 2.61, "Zn–Ga": 2.67}, "neighbours": {"Zn": "8 Ga at 2.67 Å and 2 Zn at 2.67 Å", "Ga": "6 Ga (2 at 2.61, 2 at 2.67 and 2 at 3.27 Å) and 2 Zn at 2.67 Å"}, "lowest_mixture_of_other_formulas": [{"formula": "Ga", "share_of_atoms": 0.8}, {"formula": "Zn", "share_of_atoms": 0.2}], "energy_above_that_mixture_meV_per_atom": 98}, "structure": {"cell": {"a": 5.883, "c": 2.673}, "sites": [["Zn", "1a", 0, 0, 0], ["Ga", "4k", 0.2778, 0.2778, 0.5]], "relaxed_in": "r²SCAN", "before_relaxation": {"source": "a calculated one from the Alexandria database", "space_group": "P4/mcc", "cell": {"a": 6.006, "c": 5.098}, "sites": [["Zn", "2a", 0, 0, 0.25], ["Ga", "8m", 0.1949, 0.3679, 0]]}}, "notes_on_the_results": {"notes": ["The crystal's relaxation moved far from the starting structure.", "The crystal's relaxation began in space group P4/mcc with 10 atoms in the primitive cell, and ended within 0.03 Å of the higher symmetry of space group P4/mmm.", "Another structure of this formula, one from Alexandria in space group P4/mcc, lies 18 meV per atom above the crystal.", "No moments survive from a start with parallel spins."]}, "run_times": {"relaxation_and_ground_state": ["The learned potential PET-MAD, first guess at the structure, which DFT may not use (10 atoms): 11 s on 4 vCPUs (AMD EPYC).", "r²SCAN single point, 7 runs: from 5 s (5 atoms, 90 k-points, spin-polarised) to 12 s (10 atoms, 180 k-points, spin-polarised, light settings) on 4 vCPUs (AMD EPYC), summing to 58 s.", "r²SCAN relaxation, 2 runs (10 atoms): 9 s (490 k-points, 5 steps) and 16 s (250 k-points, 12 steps) on 16 vCPUs (AMD EPYC).", "r²SCAN relaxation, 2 runs: 7 s (5 atoms, 400 k-points, 4 steps) and 22 s (10 atoms, 200 k-points, 10 steps) on 4 vCPUs (AMD EPYC).", "r²SCAN single point with band energies (5 atoms, 450 k-points, bands at 237 k-points): 9 s on 4 vCPUs (AMD EPYC).", "Together these used 14 vCPU-minutes."]}}